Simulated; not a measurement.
{"formula": "C12H18F12FeN6Sb2", "space_group": "R-3", "property": "relaxed structure and formation energy", "method": {"name": "r²SCAN+rVV10", "program": "dft", "known_error": "On molecular and organic crystals with hydrogen in our tests, none with a Hubbard U, it put 14 formation energies 0.1 eV per atom below their measured enthalpies, and made volumes 5% too small, on average. Its competing phases and elements may have used any of our builds. Put on one zero, their energies agreed within 0.13 meV per atom in nine of ten, but about one magnetic run in fifty ended in another state."}, "notes": ["The values with spin–orbit coupling rest on a further run, with no atom moved. All the others leave it out.", "The hull is built from a list of measured and predicted phases of these elements, in the same method. Most of those were relaxed by a learned potential and then loosely by DFT, which in a few left the potential's cell as it was.", "In our tests the cohesive energies of 22 transition metals missed by 0.4 eV per atom on average, and a compound carries its elements' errors in proportion.", "The formation energy leaves out zero-point energy, which matters with so much hydrogen.", "The cohesive energy is relative to free atoms, and not to free molecules.", "An organic compound can lie far above the hull and still keep, since its bonds change only over high barriers.", "The groups are judged by their atoms' distances, and leave out bonds to metals.", "A label such as C1 counts that element's sites, in the structure's order.", "Our list of phases has no other structure of this formula, so none was compared.", "In a crystal of molecules, the gap in r²SCAN+rVV10 was typically 35 to 45% narrower than by G₀W₀ in our tests."], "caution": "Some of these results are doubtful; see the notes after them.", "structure": {"cell": {"a": 10.726, "c": 17.559}, "sites": [["Fe", "3a", 0, 0, 0], ["Sb", "6c", 0, 0, 0.3333], ["C", "18f", 0.005, 0.2387, 0.9032], ["C", "18f", 0.0093, 0.353, 0.8584], ["N", "18f", 0.0023, 0.1469, 0.9383], ["H", "18f", -0.0112, 0.6619, 0.5348], ["H", "18f", 0.0038, 0.22, 0.1994], ["H", "18f", 0.0405, 0.7829, 0.4565], ["F", "18f", -0.0047, 0.1419, 0.3953], ["F", "18f", -0.0003, 0.1437, 0.7295]], "relaxed_in": "r²SCAN+rVV10", "before_relaxation": {"source": "a measured one from the Crystallography Open Database", "space_group": "R-3", "cell": {"a": 11.34, "c": 17.358}, "sites": [["Fe", "3a", 0, 0, 0], ["Sb", "6c", 0, 0, 0.3285], ["C", "18f", 0.0009, 0.2449, 0.899], ["C", "18f", 0.0016, 0.3563, 0.857], ["N", "18f", 0.0008, 0.158, 0.9308], ["H", "18f", 0.0037, 0.676, 0.5316], ["H", "18f", 0.0211, 0.2467, 0.201], ["H", "18f", 0.0326, 0.7751, 0.4597], ["F", "18f", 0.0015, 0.1368, 0.3862], ["F", "18f", 0.0049, 0.1365, 0.7325]]}}, "values": {"formation_energy_eV_per_atom": -0.796, "energy_above_hull_meV_per_atom": 231, "cohesive_energy_eV_per_atom": 4.41, "band_gap_eV": 2.97, "gap_is_direct": true, "least_direct_gap_eV": 2.97, "density_g_per_cm3": 2.2, "volume_Å3_per_atom": 11.43, "magnetic_order": "none", "formation_energy_with_spin_orbit_eV_per_atom": -0.795, "band_gap_with_spin_orbit_eV": 2.94, "least_direct_gap_with_spin_orbit_eV": 2.94, "covalent_groups_of_non_metals_per_formula_unit": {"C2H3N": 6}, "dimensions_of_bonding": 0, "is_polar": false, "nearest_neighbours_Å": {"C–H": 1.09, "C–N": 1.15, "Sb–F": 1.89, "Fe–N": 1.9}, "neighbours": {"Fe": "6 N at 1.90 Å [FeN₆ octahedron]", "Sb": "6 F (3 at 1.89 and 3 at 1.90 Å) [SbF₆ octahedron]", "C1": "1 N at 1.15 Å and 1 C at 1.44 Å (N–C–C 179°)", "C2": "3 H at 1.09 Å and 1 C at 1.44 Å", "N": "1 C at 1.15 Å and 1 Fe at 1.90 Å (C–N–Fe 178°)", "H1, H2 and H3": "1 C at 1.09 Å", "F1 and F2": "1 Sb at 1.89 to 1.90 Å"}, "lowest_mixture_of_other_formulas": [{"formula": "(NH4)3FeF6", "space_group": "P2_12_12_1", "share_of_atoms": 0.431, "formation_energy_eV_per_atom": -1.286}, {"formula": "C", "share_of_atoms": 0.235}, {"formula": "(NH4)2SbF5", "space_group": "P2_1/m", "share_of_atoms": 0.202, "formation_energy_eV_per_atom": -1.366, "structure_is_from": "the Materials Project"}, {"formula": "NH4Sb4F13", "space_group": "I-4", "share_of_atoms": 0.092, "formation_energy_eV_per_atom": -2.12, "structure_is_from": "OQMD"}, {"formula": "N2", "space_group": "P4_2/mnm", "share_of_atoms": 0.029, "formation_energy_eV_per_atom": -0.047, "structure_is_from": "the Materials Project"}, {"formula": "Sb", "share_of_atoms": 0.01}], "energy_above_that_mixture_meV_per_atom": 231}, "measured": ["Measured at 173 K: a = 11.340 Å and c = 17.358 Å (Brennessel et al., Acta Crystallographica E, 2001; COD 2200804). The relaxed volume is 9.5% smaller. In the measured cell, the relaxed fractional coordinates put every atom but H within 0.20 Å of its measured place, and every H within 0.27 Å. A measured place of H is often rough, above all where it was found with X-rays, which hardly see H and put it too near the atom that it is bonded to. One Fe atom's 6 nearest N in the measured crystal lie at a mean of 2.15 Å, and in the relaxed one the same atoms lie at a mean of 1.90 Å. One Sb atom's 6 nearest F in the measured crystal lie at a mean of 1.85 Å, and in the relaxed one the same atoms lie at a mean of 1.89 Å. Either the calculation or the measurement may be at fault, since published coordinates are often much less sure than the cell."], "notes_on_the_results": {"notes": ["DFT reaches this structure both by itself and after a learned potential has taken the relaxation's first steps. No distortion of lower symmetry was looked for, except any that an order of spins or orbitals brings, so the crystal may be unstable against one.", "Its volume ends 9% smaller than in the measured structure from which it began. The calculation leaves out thermal and zero-point expansion.", "An atom of Fe has a shortest bond of 1.90 Å, against 2.15 in the starting structure. So it may have ended in a lower spin state than the real crystal's, and then the structure, moments and gap aren't the real one's.", "The strongest bonds, judged by their lengths, form separate FeC₁₂N₆H₁₈ and SbF₆ groups, and the shortest contact between those is H–F at 2.29 Å. Between atoms other than H it is C–F at 3.05 Å.", "The formation energy is relative to ferromagnetic bcc Fe, rhombohedral Sb, graphite, N₂ molecules, H₂ molecules and F₂ molecules.", "No moments survive from a start with parallel spins.", "The band gap is direct, at Γ. The valence bands are as high at the zone-boundary point k = (0.5, 0, 0.5), to within 0.01 eV. Here k is in the reciprocal axes of the conventional cell."]}, "run_times": {"relaxation_and_ground_state": ["The learned potential PET-OMat, first guess at the structure, which DFT may not use (51 atoms): 27 s on 4 vCPUs (AMD EPYC).", "r²SCAN+rVV10 single point, 9 runs: from 8 s (51 atoms, 3×3×3 k-mesh) to 2.1 min (51 atoms, 80 k-points, spin-polarised) on 16 vCPUs (Intel Xeon), summing to 8.1 min.", "r²SCAN+rVV10 relaxation, 13 runs: from 11 s (51 atoms, 81 k-points, 2 steps) to 11 min (102 atoms, 18 k-points, spin-polarised, 16 steps) on 16 vCPUs (Intel Xeon), summing to 48 min.", "r²SCAN+rVV10 single point, 9 runs (spin-polarised): from 25 s (51 atoms, 3×3×3 k-mesh, light settings) to 1.7 min (102 atoms, 25 k-points, light settings) on 16 vCPUs (Intel Xeon), summing to 8.5 min.", "r²SCAN+rVV10 relaxation, 3 runs (51 atoms, spin-polarised): from 1.9 min (3×3×3 k-mesh, 7 steps) to 4.7 min (81 k-points, 8 steps) on 16 vCPUs (Intel Xeon), summing to 11 min.", "r²SCAN+rVV10 single point with band energies, 2 runs (51 atoms, 3×3×3 k-mesh): 15 s (bands at 31 k-points) and 31 s (bands at 35 k-points) on 16 vCPUs (Intel Xeon).", "r²SCAN+rVV10+SOC single point with band energies (51 atoms, 3×3×3 k-mesh, bands at 8 k-points): 17 s on 16 vCPUs (Intel Xeon).", "Together these used 20 vCPU-hours."]}}